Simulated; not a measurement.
{"formula": "Sr5Zn4In", "space_group": "P4/mmm", "property": "optical response and colour of a metal", "method": {"name": "r²SCAN", "program": "dft", "known_error": "In our tests on 21 metals, its reflectance near 633 nm missed the measured one by 4 percentage points in the median, but by 19 to 28 in copper, TiN and AuAl₂, and in an earlier test by 38 in VN."}, "notes": ["The spectrum is that of independent particles, without local fields or spin–orbit coupling. The free electrons' damping isn't calculated, but taken as 0.1 eV. The transitions between bands are smeared by 0.1 eV, and their lifetimes, which would smooth peaks and dips, are left out.", "A reflectance is a flat surface's at normal incidence, and the colour is that of its mirror reflection in daylight. They and ε are means over polarisations. The film is free-standing and has that mean ε, and the sunlight is AM1.5G. The sphere is far smaller than the wavelength, and a value for a range is a mean over photon energy. The dip is the lowest clear local minimum from 390 to 750 nm, and its place is only rough.", "The lowest plasmon is taken as the first energy at which ε₁ rises through zero with an ε₂ under 2, or under 5 if that zero is sharp. The strongest peak of energy loss can lie far higher. Over 8 eV ε₁ often grazes zero, so the plasmon can be many eV wide, and another zero could have counted. Its energy hasn't been tested against measurement."], "values": {"unscreened_plasma_energy_of_free_electrons_eV": 4.68, "least_unscreened_plasma_energy_over_polarisations_eV": 4.16, "polarisation_of_plasmon_and_onset": "across c", "lowest_plasmon_eV": 9.48, "interband_onset_eV": null, "reflectance_percent": {"450 nm": 62, "550 nm": 63, "633 nm": 61, "650 nm": 61}, "permittivity_at_633_nm": {"ε1": -7.7, "ε2": 13}, "dip_in_reflectance": {"wavelength_nm": 740, "reflectance_percent": 59}, "interband_ε2": {"0.5 eV": 61, "0.75 eV": 38, "1 eV": 17, "1.25 eV": 11, "1.5 eV": 11, "2 eV": 12, "3 eV": 4.1, "5 eV": 4.8}, "plasmonic_quality_−ε1/ε2_at_633_nm": 0.6, "colour_CIELAB": {"L*": 83, "a*": -1, "b*": 0, "C*": 1}, "sunlight_absorbed_by_an_opaque_piece_percent": 32, "daylight_through_a_10_nm_film_percent": 37, "width_of_hyperbolic_range_eV": 0.0, "absorption_of_a_small_sphere_in_water_um2_per_um3": {"400 to 700 nm": 36, "700 to 1350 nm": 7.5}, "mean_interband_ε2_from_800_to_2500_nm": 25}, "structure": {"cell": {"a": 3.908, "c": 19.739}, "sites": [["Sr", "1a", 0, 0, 0], ["Sr", "2g", 0, 0, 0.1966], ["Sr", "2g", 0, 0, 0.3922], ["Zn", "2h", 0.5, 0.5, 0.0972], ["Zn", "2h", 0.5, 0.5, 0.2948], ["In", "1d", 0.5, 0.5, 0.5]], "relaxed_in": "r²SCAN", "starting_structure": "a calculated one from the Alexandria database"}, "ground_state": {"method": "r²SCAN", "program": "dft", "energy_above_hull_meV_per_atom": 51, "magnetic_order": "none"}, "notes_on_the_results": {"notes": ["The free electrons' plasma energy is 4.68 eV (4.9 across c and 4.2 along c). The plasmon is given for light polarised across c, where the crystal conducts best. With the transitions between bands, the lowest plasmon lies at 9.48 eV, where that polarisation's ε₁ rises through zero and ε₂, with the free electrons' part, is 0.52.", "Up to 8 eV, the mean ε₂ of the transitions between bands has a local peak of 4.8 at 4.9 eV. For light polarised across c, the ε₂ of the transitions between bands is already over 1 at 0.3 eV, the lowest energy that is looked at, so no onset is given. A clear window, in which it stays under 1 just above the plasmon, is looked for only where the plasmon lies under 5 eV.", "Between 0.5 and 5 eV, a small sphere of it in water absorbs with its most prominent peak at 3.28 eV, where its cross-section for each volume is 93 μm² per μm³ and ε is −2.9 + 3.5i for the polarisation that absorbs most. The sphere's plasmon needs ε₁ near −3.5 and a small ε₂."]}, "run_times": {"this_property": ["r²SCAN single point with independent-particle optics (10 atoms, 256 k-points, 128-point k-mesh for the optics, 169 bands, k·p interpolation between the k-points): 97 s on 4 vCPUs (AMD EPYC)."]}}